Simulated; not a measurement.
{"formula": "ZnGeO3", "space_group": "Pnma", "property": "Seebeck coefficient against doping and temperature", "of": {"carriers": "holes"}, "method": {"name": "Boltzmann equation at a constant relaxation time, on HSE06's bands with spin–orbit coupling", "program": "The DFT code and BoltzTraP2 26.3.1", "known_error": "In our only tests with gaps over 1 eV in r²SCAN, on three oxides and TiCoSb, whose gaps reach 2.2 eV, it fell short of all 14 measured coefficients, typically by a third. Our tests had bands that were fitted to HSE06's levels at fewer k-points."}, "notes": ["Each mass is that of one parabolic band with as many holes and the same conductivity or Seebeck coefficient.", "The values without an axis are for grains of all orientations side by side.", "While one sign of carrier conducts, the coefficient depends on how the relaxation time changes with energy, and not on its length. The second set of values has scattering in proportion to the density of states, which in doped crystals missed measurements by more, nearly always falling short, and sometimes had the wrong sign.", "Doping only moves the Fermi level in the static crystal's bands, which is crude at 10²¹ per cm³. Phonon drag and polarons are left out, and whether the crystal can be so doped or so heated isn't calculated.", "The remaining notes are on the crystal's structure and ground state.", "The gap in r²SCAN is typically 20 to 30% too narrow, by our tests."], "caution": "Some of these results are doubtful; see the notes after them.", "structure": {"cell": {"a": 5.073, "b": 7.314, "c": 4.992}, "sites": [["Zn", "4c", 0.0393, 0.25, 0.4951], ["Ge", "4a", 0, 0, 0], ["O", "4c", 0.4419, 0.25, 0.6142], ["O", "8d", 0.191, 0.5608, 0.6849]], "relaxed_in": "r²SCAN", "starting_structure": "a calculated one from the Materials Cloud three-dimensional crystals database, as copied in the data set Massive Atomic Diversity"}, "values": {"net_doping_per_cm3": [1e+18, 1e+19, 1e+20, 1e+21], "seebeck_coefficient_microvolt_per_K": {"300 K": [730, 532, 336, 155], "600 K": [813, 615, 417, 223], "900 K": [858, 660, 462, 265]}, "seebeck_coefficient_with_scattering_by_density_of_states_microvolt_per_K": {"300 K": [662, 464, 269, 102], "600 K": [753, 555, 358, 167], "900 K": [804, 605, 407, 212]}, "seebeck_coefficient_by_axis_microvolt_per_K": {"a": {"300 K": [761, 562, 366, 179], "600 K": [840, 642, 443, 247], "900 K": [880, 682, 483, 286]}, "b": {"300 K": [736, 538, 342, 156], "600 K": [810, 612, 414, 218], "900 K": [853, 654, 456, 259]}, "c": {"300 K": [716, 518, 322, 144], "600 K": [801, 603, 405, 212], "900 K": [847, 649, 451, 255]}}, "conductivity_over_relaxation_time_1e18_per_ohm_m_s": {"300 K": [0.0085, 0.085, 0.85, 8.2], "600 K": [0.0068, 0.068, 0.68, 6.4], "900 K": [0.0051, 0.051, 0.51, 4.8]}, "conductivity_over_relaxation_time_by_axis_1e18_per_ohm_m_s": {"a": {"300 K": [0.0053, 0.054, 0.54, 5.9], "600 K": [0.0054, 0.054, 0.54, 5.4], "900 K": [0.0045, 0.045, 0.45, 4.4]}, "b": {"300 K": [0.0058, 0.058, 0.58, 5.8], "600 K": [0.0047, 0.047, 0.47, 4.4], "900 K": [0.0034, 0.034, 0.34, 3.2]}, "c": {"300 K": [0.014, 0.14, 1.4, 13], "600 K": [0.01, 0.1, 1.0, 9.4], "900 K": [0.0073, 0.073, 0.72, 6.8]}}, "fermi_level_below_the_valence_band_top_eV": {"300 K": [-0.15, -0.09, -0.03, 0.05], "600 K": [-0.37, -0.25, -0.13, 0.0], "900 K": [-0.61, -0.44, -0.26, -0.07]}, "conductivity_mass_in_electron_masses": {"300 K": [3.3, 3.3, 3.3, 3.4], "600 K": [4.1, 4.1, 4.2, 4.4], "900 K": [5.5, 5.5, 5.6, 5.8]}, "seebeck_mass_in_electron_masses": {"300 K": [6.2, 6.3, 6.3, 6.4], "600 K": [6.0, 6.0, 5.9, 5.8], "900 K": [5.6, 5.6, 5.6, 5.5]}, "highest_power_factor_over_relaxation_time_1e10_W_per_m_K2_s": {"300 K": 20, "600 K": 32, "900 K": 34}, "doping_at_that_power_factor_per_cm3": {"300 K": 1e+21, "600 K": 1e+21, "900 K": 1e+21}, "seebeck_coefficient_at_that_power_factor_microvolt_per_K": {"300 K": 155, "600 K": 223, "900 K": 265}, "gap_of_these_bands_eV": 3.96}, "ground_state": {"method": "r²SCAN", "program": "dft", "energy_above_hull_meV_per_atom": 100, "magnetic_order": "none"}, "notes_on_the_results": {"notes": ["HSE06's levels were calculated at every k-point. A rough fit to them, from r²SCAN's bands, served only to choose the first of those k-points.", "The bands have a gap of 3.96 eV, against a gap of 2.76 eV in r²SCAN with spin–orbit coupling.", "Within 0.3 eV of their top, the valence bands have maxima at Γ (one valley), at a point near k = (0, 0.5, 0.21) (2 valleys, 0.05 eV lower), at a point near k = (0.17, 0, 0) (2 valleys, 0.14 eV lower), at a point near k = (0.11, 0.15, 0.18) (2 valleys, 0.22 eV lower) and further off at other points. Here k is in the reciprocal axes of the conventional cell. Valleys with a barrier of under 15 meV between them count as one. Where two bands cross, the interpolation can make the crossing look like a valley.", "The sums count the calculated bands' states within 1.2 eV of the band edges, with BoltzTraP2's limit on the Fermi function's argument (fd._FD_XMAX) set to 60. For the second set, our script finds the mean squared velocity at each energy in bins of 0.005 meV, on up to eight randomly shifted k-meshes.", "BoltzTraP2 interpolated the bands from 149 k-points that symmetry leaves distinct, and misses further points near the edges by about 5 meV. As a check, the sums were repeated with those further points in the interpolation, with other random shifts. That changes the given tables of Seebeck coefficients and conductivities by 4% or less, with a coefficient's size taken as at least 86 μV/K and at most 500.", "The highest power factor is sought among the dopings of 10¹⁷ to 10²¹ per cm³ that give the coefficient the carriers' own sign, and leave the Fermi level within 0.5 eV of the gap. At 300, 600 and 900 K it is still rising at one of those limits.", "The remaining notes are on the crystal's structure and ground state.", "Another structure of this formula, one from the Materials Project in space group R-3, lies 84 meV per atom below the crystal."]}, "run_times": {"this_property": ["r²SCAN+SOC single point with band energies, 6 runs (20 atoms, 72 k-points): from 11 s (bands at 4 k-points) to 28 s (bands at 50 k-points) on 16 vCPUs (AMD EPYC), summing to 2.1 min.", "Gaussian-process model of a hybrid's correction to the bands, 4 runs: 1 to 2 s each on 4 vCPUs (AMD EPYC), summing to 6 s.", "HSE06+SOC single point with band energies, 8 runs (20 atoms, 24 k-points, light settings): from 2.0 min (bands at 9 k-points) to 11 min (bands at 55 k-points) on 16 vCPUs, summing to 40 min.", "BoltzTraP2, band interpolation and Boltzmann transport, 2 runs (20 atoms, 14 bands): 18 s (177 irreducible k-points) and 25 s (149 irreducible k-points) on 4 vCPUs (AMD EPYC).", "BoltzTraP2, band interpolation and search for valleys (20 atoms, 14 bands, 149 irreducible k-points): 5 s on 4 vCPUs (AMD EPYC).", "Together these used 11 vCPU-hours."]}}